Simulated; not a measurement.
{"formula": "AgSCl", "space_group": "Cm", "property": "spin–orbit splittings at the band edges", "method": {"name": "r²SCAN with spin–orbit coupling", "program": "dft", "known_error": "In our tests on 11 semiconductors with no atom heavier than tellurium, r²SCAN's split-off energies were typically 5% under the measured ones (in Carrier and Wei, arXiv:cond-mat/0403409), while its gaps are usually too narrow, and its spin splittings have had only one test against measurement (Sakano et al., arXiv:1205.3005)."}, "notes": ["The bands, and so the gap, were made self-consistent with spin–orbit coupling, with no atom moved.", "Coordinates of k are in the reciprocal axes of the conventional cell.", "The remaining notes are on the crystal's structure and ground state.", "r²SCAN+rVV10 puts Cu's and Ag's filled d levels too high, so such a compound's gap is typically 1 to 2 eV too narrow, and can close."], "caution": "Some of these results are doubtful; see the notes after them.", "values": {"r²SCAN_gap_without_the_coupling_eV": 0.33, "r²SCAN_gap_with_the_coupling_eV": 0.3, "valence_top_at": "near k = (0.03, 0.02, −0.03)", "conduction_bottom_at": "near k = (0.35, 0.44, 0.29)", "valence_spin_splitting_meV": 13, "valence_spin_splitting_coefficient_α_eV_Å": 0.14, "conduction_spin_splitting_meV": 54}, "structure": {"cell": {"a": 6.437, "b": 12.346, "c": 3.578, "beta": 106.98}, "sites": [["Ag", "4b", 0, 0.1351, 0], ["S", "4b", 0.262, 0.0795, 0.6391], ["Cl", "4b", 0.2193, 0.3383, 0.3537]], "relaxed_in": "r²SCAN+rVV10", "starting_structure": "a calculated one from the Alexandria database"}, "ground_state": {"method": "r²SCAN+rVV10", "program": "dft", "energy_above_hull_meV_per_atom": 63, "magnetic_order": "none"}, "notes_on_the_results": {"notes": ["r²SCAN's gap with the coupling, 0.30 eV, is well under HSE06's with spin–orbit coupling, 0.52, which can make the spin splittings many times too large.", "Without the coupling, neither edge is a threefold level that lies clear of the other bands, so no split-off energy is given.", "Spins at the valence edge: the band's two branches lie 13 meV apart. The edge lies 0.054 Å⁻¹ from Γ, where time reversal makes them meet, and 3.0 meV higher than the band there. Near Γ they part by 2αk, with a linear coefficient α of 0.14 eV Å roughly along [0 0 1] and next to nothing across it. The spins keep mostly to one axis, along [0 1 0]. Their component along it makes up 96% of their squared length, with each direction of k weighted by its splitting squared. Rashba's pattern makes up 66% of the spins' squared length, with the same weights.", "Spins at the conduction edge: the band's two branches lie 54 meV apart, with their spins roughly along [0 1 0]. The edge is a valley away from the k-points at which time reversal makes them meet, so it has no linear coefficient."]}, "run_times": {"this_property": ["r²SCAN single point, 2 runs (6 atoms): 7 s (72 k-points) and 29 s (325 k-points) on 4 vCPUs (Intel Xeon).", "r²SCAN single point with band energies (6 atoms, 189 k-points, bands at 286 k-points): 11 s on 16 vCPUs (Intel Xeon).", "r²SCAN single point with band energies, 2 runs (6 atoms, 189 k-points): 15 s (bands at 30 k-points) and 20 s (bands at 35 k-points) on 4 vCPUs (Intel Xeon).", "r²SCAN+SOC single point with band energies (6 atoms, 120 k-points, with a search for the band edges over many further k-points): 23 s on 16 vCPUs (Intel Xeon).", "Together these used 14 vCPU-minutes."]}}